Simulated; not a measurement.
{"step": "AlH3(N(CH3)3)* → AlH2(N(CH3)3)* + H*", "covered_by": "CH2CHCH2*, 3 in the cell, or 2.9 a nm²", "face": "IrAl(110)", "about": "Part of a network of reactions for the thermal atomic layer deposition of IrAl on itself. The slab was cut from the crystal at rev-vdW-DF2's lattice (a = 3.006 Å), and is 6.5 Å thick, with its lowest 50% of atoms held and Al and Ir outermost. In rev-vdW-DF2 it had the lowest surface energy, by only 1 to 3%, of 8 endings of 5 low-index faces that aren't polar, each in its smallest cell, at chemical potentials midway between those of the film's equilibria with its two neighbouring solids. In rev-vdW-DF2's tests of this slab with Cl, CO and an adatom, a finer k-mesh than the energies' moved an energy of adsorption by up to 0.04 eV (2.2%), a wider cell (where the site was the same) by 0.02 eV (1.0%), and more held layers by 0.08 eV (4.1%), where the percentages are of those energies' mean size.", "method": "Plane-wave PAW DFT in our DFT code. rev-vdW-DF2 made the structures and vibrations, from starts that learned potentials proposed, and r²SCAN+rVV10, optB88-vdW and RPBE are single points on those structures. optB88-vdW is close kin to rev-vdW-DF2, so their agreement shows little. RPBE has no dispersion, so it binds large fragments too weakly, to the slab and to each other. A star marks what is adsorbed. Energies are electronic, with no zero-point energy unless they say so. PET-MAD ran with D3 dispersion. The slab is Al32Ir32, with its lowest 32 atoms held, in a cell of 1.02 nm² by 25 Å, with a dipole correction. Its k-mesh is 2×2 shifted for structures and 3×3 for energies, which are extrapolated from a Gaussian smearing of 0.2 eV. Each energy had a search for lower electronic states. rev-vdW-DF2's also tested for a magnet, and the other methods have spin only where it found one. In a bond or a structure the slab's atoms are marked (s) and the layer's (l), and z is from the slab's highest atom under the layer alone. Atoms count as bonded within 1.22 times the sum of their covalent radii plus 0.1 Å, and hollows of different stacking aren't told apart. Wavenumbers are with the slab held still, so by the reduced mass the stretch of a bond to one of its atoms is too low, by up to about half where that atom is much the lighter. The layer is held still too, so the stretch of a heavy atom's bond to one of its light atoms can be several times too low. The layer's copies are spectators, and whatever the equation names is added to them. Every structure has that same count, which stay whole on the slab but are arranged anew, and its energy is taken against the layer alone, as its own search arranged it, which needn't be the lowest way. What is added can squeeze the spectators into the rest of a small cell, which can cost more than on a wide face at this coverage. Only a metal atom that is added, bare or in a complex, may bond to spectators, and not if one of its ligands is their like. Any other bond to one counts as another species, and so as another step. Whether such a layer would form, or last at a process's temperature, isn't tested here. Each reactant and product is at its lowest found, in a cell of its own with the whole layer. But AlH3(N(CH3)3)* was sought by landing the free molecule, so a lower form may lie behind a barrier. A path may pass through such a form, and the values still count from the given one.", "the_layer_alone_in_rev-vdW-DF2": {"copies_by_their_bonds": {"C to 1 Ir (×3)": 3}}, "search": "The learned potential PET-MAD began 18 scans and 40 guesses with the bonds half made, tried tops in 64 further arrangements of the spectators, and refined the lowest. DFT tried 3 of its lowest paths, and a lower one may exist. Moves between sites, of the spectators too, are taken to be faster than the step.", "known_errors": ["Against 15 barriers of small molecules on Ru, Rh, Ir and NiAl, derived from measurements (three are those of functionals that match molecular beams, one of them RPBE), the mean absolute error was 0.41 eV (46% of the mean size) in rev-vdW-DF2, 0.50 (55%) in r²SCAN+rVV10, 0.35 (39%) in optB88-vdW and 0.16 (18%) in RPBE. On average rev-vdW-DF2 put the 7 from the gas 0.56 eV (77%) too low, the 5 splittings on the surface 0.29 eV (31%) too low and the 3 recombinations 0.28 eV (22%) too high. In rev-vdW-DF2, 29 differences between them of over 0.2 eV (0.87 on average) were 58% off, and 86% had the right sign. So rev-vdW-DF2 missed our pass mark (0.2 eV and 25%, with differences under 50% off and 85% right in sign). RPBE met it. Trends between faces are barely tested. No measured case had a halogen, a precursor or a large ligand, or was on Mo or a silicide.", "In all 26 whole reactions that were checked against tabulated enthalpies (of metal halides, carbonyls and RuO₄), all four methods put the way from the gaseous precursor to the film too far uphill, by a mean 1.6 to 1.9 eV a molecule (47% to 57% of the mean size). Their spread doesn't show this error, and how it's shared among the steps is unknown.", "That check is of clean faces. Among spectators only two values were checked, water's binding among O on Ru and CO's barrier to burning among O on Rh (with 0.44 of a layer, against the measured 0.5), and the mean absolute error was 0.18 eV (20% of the mean size) in rev-vdW-DF2, 0.33 (37%) in r²SCAN+rVV10, 0.18 (21%) in optB88-vdW and 0.27 (30%) in RPBE. These are too few for a pass.", "A lower arrangement may exist. A fragment that is no step's reactant has seldom had such a start.", "Of 161 random states and tops on covered faces, a search twice as long from another seed found one lower by over 0.1 eV for 29 (18%), by 1.12 eV at most, and only a higher one for 25. It found one for 1 of the 2 that had none.", "In 14 random cases with no spin in the narrower cells, VASP's r²SCAN+rVV10 gave the saddles' heights over their two ends within 0.008 eV of this program's on average (1.0% of their mean size), and 0.04 eV at worst."], "outcome": "On the lowest proposed path DFT couldn't converge this step's saddle, so the barrier is only an estimate, which may be too high or too low. The top is no stationary point: DFT relaxed it with its reacting coordinates held where PET-MAD's path was highest, and with springs on any other bond within the adsorbate that was about to part. ", "top_above_the_reactants_eV": {"clean": {"rev-vdW-DF2": 0.16, "r²SCAN+rVV10": 0.18, "optB88-vdW": 0.18, "RPBE": 0.15}}, "top_above_the_free_molecule_eV": {"clean": {"rev-vdW-DF2": -3.5, "r²SCAN+rVV10": -4.06, "optB88-vdW": -3.31, "RPBE": -2.6}}, "entrance": "PET-MAD pressed the molecule through the layer onto the slab and lifted it off in several ways, and DFT relaxed only the highest point of the lowest one or two, with the height of its centre held and springs that keep its bonds from stretching far, which can raise it. A point whose layer then moved by over 0.8 Å is passed over, so the easiest way in may be lower. It lay 3.1 Å from the slab, and at -0.54 eV against the free molecule in rev-vdW-DF2. So no clear barrier over the gas was seen, but the potential may hide one further in. The layer moved by up to 0.8 Å in that relaxation, so a point further in may lie higher.", "in_rev-vdW-DF2": {"apart": {"AlH3(N(CH3)3)*": "Al to 1 Al and 2 Ir; H to 1 Ir (×2)", "H*": "H to 1 Ir"}, "at_the_top": {"bonds_to_the_slab_Å": {"Al1–Ir(s)": [2.42, 2.59], "Al1–Al(s)": [2.7], "H15–Ir(s)": [1.69], "H16–Ir(s)": [1.7], "H16–Al(s)": [1.92]}, "own_bonds_Å": {"Al1–N6": 2.07, "C2–N6": 1.48, "N6–C7": 1.49, "N6–C11": 1.48, "Al1–H15": 1.89, "Al1–H17": 1.64}, "bader_charge_e": 0.64, "bader_charges_e": {"Al1": 2.1, "C2": 0.29, "N6": -1.13, "C7": 0.28, "C11": 0.29}, "work_function_eV": {"the_layer_alone": 3.97, "with_it": 2.55}, "wavenumbers_cm-1": "380i 44 66 87 117 156 176 232 248 266 286 289 296 377 413 429 497 610 736 811 917 943 985 992 1040 1079 1085 1210 1232 1234 1382 1386 1418 1424 1428 1437 1447 1450 1462 1604 1682 1706 2916 2920 2926 3001 3002 3019 3037 3044 3067", "to_the_nearest_spectators_Å": ["H5–H(l) 2.02", "H17–H(l) 2.07", "H16–C(l) 2.55"]}}, "doubts": ["Some of these results are doubtful; see the notes after them."], "notes_on_the_results": {"doubts": ["On PET-MAD 23 of 112 starts of AlH3(N(CH3)3)* on the clean face broke up, so it may split as it lands. Its state is only the lowest that stayed whole."]}, "run_times": ["a search for a fragment's layers with the learned potential PET-MAD (144 atoms): 3,051 s on 16 vCPUs (AMD EPYC).", "anneals by molecular dynamics, and relaxations with a learned potential, and not DFT (88 atoms): 95 s on one shared H100.", "relaxations with a learned potential, and not DFT (88 atoms): 2 s on one shared H100.", "rev-vdW-DF2 relaxation of a slab in our DFT code, 5 runs (88 atoms): 63 to 129 s each on 16 vCPUs (AMD EPYC).", "rev-vdW-DF2 single point on a slab in our DFT code, with a search for lower electronic states, 3 runs (88 to 105 atoms): 20 to 283 s each on 16 vCPUs (AMD EPYC).", "a search for a fragment's poses with the learned potential PET-MAD (81 atoms): 1,036 s on 16 vCPUs (Intel Xeon).", "a search for a step's saddles with the learned potential PET-MAD, 2 runs (81 to 105 atoms): 517 to 1,479 s each on 16 vCPUs (AMD EPYC, Intel Xeon).", "a search for a fragment's poses among spectators with the learned potential PET-MAD (105 atoms): 1,759 s on 16 vCPUs (Intel Xeon).", "rev-vdW-DF2 search for a saddle and its ends in our DFT code, with the learned potential PET-MAD choosing the steps (105 atoms): 1,980 s on 16 vCPUs (AMD EPYC).", "r²SCAN+rVV10 single point on a slab in our DFT code, with a search for lower electronic states, 2 runs (88 to 105 atoms): 137 to 162 s each on 16 vCPUs (AMD EPYC).", "optB88-vdW single point on a slab in our DFT code, with a search for lower electronic states, 2 runs (88 to 105 atoms): 61 to 64 s each on 16 vCPUs (AMD EPYC, Intel Xeon).", "RPBE single point on a slab in our DFT code, with a search for lower electronic states, 2 runs (88 to 105 atoms): 39 to 56 s each on 16 vCPUs (AMD EPYC, Intel Xeon).", "rev-vdW-DF2 force constants of an adsorbate by finite differences in our DFT code, 3 runs (105 atoms): 370 to 847 s each on 16 vCPUs (AMD EPYC, Intel Xeon)."]}